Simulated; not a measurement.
{"material": "amorphous Al₈₀Hf₂₀ oxynitride with 50% N", "family": "amorphous high-κ oxides", "design": {"base": "Al", "second": "Hf", "second_percent": 20, "third": null, "third_percent": 0, "fourth": null, "fourth_percent": 0, "nitrogen": 50}, "nominal_atomic_percent": {"Al": 35.09, "Hf": 8.77, "N": 28.07, "O": 28.07}, "method": "One cell of this glass, which learned potentials quenched from the melt and DFT then relaxed. One cell's values scatter about the glass's. Springs kept the hot anions from pairing. So fast a quench leaves more disorder than a real glass has, and the composition may really crystallise or unmix. VASP then calculated the cells in r²SCAN+rVV10 at one k-point, without spin. A cell counts as relaxed if no force is over 0.15 eV/Å. A learned potential proposes how the ions follow a strain or a field, and directions in which it slides are pinned. That can leave one cell's modulus a fifth too high. The moduli are Voigt's averages, an upper bound. Neighbours are counted within 1.32 times the cation's usual distance to its three nearest anions, and their means are over the cations. The mean bond length averages each kind of bond's median. The formation energy is from the elements' crystals and molecules, whose runs had their own cutoff and k-meshes, with no correction. The electrons' responses are plain r²SCAN's. The spectrum is of independent electrons on a finer mesh, with the empty bands raised by HSE06's shift. Tauc's line is fitted where α is 30,000 to 200,000 per cm, and no gap is given where it ends well below the cells' lowest transitions. The index is at 633 nm, from ε∞ in a finite field, with that spectrum's dispersion.", "check_against_measurements": {"summary": "Against measurements on dense films and bulk glasses of oxides and oxynitrides, this method's mean error, and its root-mean-square error in a change, were: density 1% low and 5% (45 cases); Young's modulus 18% low and 21% (29 cases); index 1% high and 3% (34 cases); dielectric constant κ 3% low and 37% (76 cases); Tauc gap 13% low and 23% (31 cases, and 1 with no value). Over amorphous materials of all sorts, they were 1% high and 2% for 50 bond lengths, and 1% high and 13% for 53 coordination numbers. No formation energy or thermal conductivity was compared.", "properties": {"density": {"bar": "met", "least_change_taken_as_resolved": "12%"}, "Young's modulus": {"bar": "missed, with an error in a change of 21% (23% among films), against a bar of 11% and 64% for predicting no change", "least_change_taken_as_resolved": "26%"}, "refractive index": {"bar": "missed, with an error in a change of 4.1% among films, against a bar of 3.5% and 19% for predicting no change", "least_change_taken_as_resolved": "7%"}, "dielectric constant κ": {"bar": "missed, with an error in a change of 37% (45% among films), against a bar of 15% and 90% for predicting no change", "least_change_taken_as_resolved": "57%"}, "Tauc gap": {"bar": "missed, with an error in a change of 23%, against a bar of 9% and 39% for predicting no change", "least_change_taken_as_resolved": "26%"}, "mean bond length": {"bar": "missed, with an error in a change of 2.7% among films, against a bar of 2% and 22% for predicting no change", "least_change_taken_as_resolved": "4%"}, "mean coordination number": {"bar": "missed, with an error in a change of 13% (15% among films), against a bar of 10% and 69% for predicting no change", "least_change_taken_as_resolved": "17%"}}}, "atoms_in_the_cell": {"Al": 35, "Hf": 8, "N": 27, "O": 28}, "density_g_per_cm3": 4.865, "youngs_modulus_gpa": 208.892, "mean_coordination": 4.721, "mean_bond_length_angstrom": 1.925, "formation_energy_ev_per_atom": -2.332, "static_dielectric_constant": 12.008, "refractive_index": 2.031, "tauc_gap_ev": 4.125, "bulk_modulus_gpa": 155.293, "shear_modulus_gpa": 81.867, "electronic_dielectric_constant": 3.986, "hse06_gap_between_levels_at_gamma_ev": 4.288, "failures": [], "structure_from_the_learned_potential": {"cubic_cell_side_angstrom": 10.302, "positions_angstrom": {"Al": [[1.537, 1.747, 5.785], [9.803, 9.449, 10.152], [0.391, 4.752, 0.974], [4.83, 1.603, 9.078], [6.632, 3.138, 7.699], [7.583, 0.735, 0.193], [8.625, 5.227, 9.318], [7.056, 3.343, 3.83], [0.304, 9.651, 6.99], [3.004, 9.278, 3.108], [10.236, 10.054, 2.964], [7.619, 3.585, 0.652], [4.61, 9.906, 1.086], [3.208, 6.853, 0.94], [5.392, 1.624, 5.908], [9.666, 5.401, 3.732], [5.272, 5.723, 6.184], [3.231, 3.87, 0.468], [5.52, 5.201, 1.921], [8.743, 1.246, 5.5], [0.564, 6.882, 6.079], [9.895, 2.529, 3.431], [3.408, 3.793, 7.137], [3.163, 6.739, 8.135], [5.166, 5.282, 9.191], [0.416, 1.815, 0.654], [1.451, 4.229, 8.83], [8.075, 5.33, 6.133], [0.786, 7.064, 9.184], [0.183, 3.973, 6.153], [0.642, 7.38, 2.184], [2.712, 9.513, 5.79], [7.608, 0.46, 7.722], [2.344, 1.691, 3.186], [7.659, 0.12, 2.833]], "Hf": [[5.174, 8.485, 6.497], [5.009, 2.11, 2.201], [5.199, 7.559, 3.444], [7.999, 8.253, 4.952], [2.64, 4.788, 3.857], [8.29, 8.099, 8.139], [8.165, 7.616, 1.485], [2.461, 9.581, 9.008]], "N": [[4.372, 5.435, 0.574], [8.911, 9.748, 1.58], [6.906, 4.265, 9.252], [9.314, 7.072, 3.093], [0.039, 8.58, 8.436], [0.636, 1.42, 2.462], [6.183, 7.047, 5.249], [8.117, 9.762, 9.326], [1.404, 3.3, 0.171], [3.619, 0.6, 2.43], [6.276, 0.597, 1.519], [3.768, 8.436, 4.626], [4.725, 2.564, 7.434], [8.955, 6.979, 6.314], [0.759, 5.364, 4.986], [6.482, 3.687, 2.1], [3.262, 4.733, 8.704], [4.168, 10.297, 9.636], [1.762, 5.951, 1.953], [10.177, 2.402, 5.251], [7.19, 1.792, 6.414], [7.099, 9.163, 6.749], [0.179, 5.384, 9.425], [8.932, 10.045, 4.347], [2.496, 7.606, 9.702], [4.029, 8.296, 1.812], [5.02, 6.641, 7.8]], "O": [[2.451, 2.862, 4.641], [3.736, 4.91, 5.764], [4.476, 5.61, 3.348], [6.892, 8.781, 3.179], [9.124, 4.394, 7.217], [3.201, 8.561, 7.329], [0.86, 0.317, 10.071], [3.187, 3.371, 2.346], [4.496, 0.125, 6.069], [9.321, 0.492, 7.05], [1.282, 8.893, 2.78], [6.654, 1.509, 8.992], [10.191, 7.747, 0.569], [1.002, 8.585, 5.75], [7.927, 6.874, 9.639], [8.159, 1.99, 3.47], [1.536, 6.421, 7.457], [8.761, 2.142, 0.441], [6.53, 4.553, 6.491], [1.583, 3.311, 7.165], [2.047, 0.432, 4.589], [4.481, 2.612, 0.203], [5.538, 2.438, 4.273], [8.791, 4.89, 0.841], [10.255, 4.081, 2.694], [6.534, 6.6, 2.002], [1.775, 0.41, 7.092], [8.186, 4.629, 4.461]]}}, "structure_relaxed_by_dft": {"cubic_cell_side_angstrom": 10.297, "positions_angstrom": {"Al": [[1.549, 1.744, 5.785], [9.798, 9.43, 10.136], [0.386, 4.748, 0.976], [4.836, 1.603, 9.071], [6.648, 3.134, 7.699], [7.602, 0.714, 0.201], [8.616, 5.231, 9.331], [7.053, 3.338, 3.827], [0.306, 9.642, 7.0], [2.999, 9.284, 3.121], [10.223, 10.056, 2.95], [7.615, 3.579, 0.651], [4.61, 9.908, 1.094], [3.208, 6.856, 0.947], [5.388, 1.632, 5.909], [9.664, 5.4, 3.732], [5.271, 5.716, 6.166], [3.227, 3.873, 0.442], [5.513, 5.201, 1.919], [8.738, 1.244, 5.496], [0.568, 6.876, 6.084], [9.895, 2.533, 3.429], [3.408, 3.794, 7.131], [3.16, 6.742, 8.135], [5.163, 5.274, 9.187], [0.405, 1.818, 0.647], [1.442, 4.223, 8.818], [8.069, 5.325, 6.13], [0.783, 7.056, 9.188], [0.184, 3.964, 6.149], [0.64, 7.38, 2.193], [2.709, 9.509, 5.794], [7.592, 0.454, 7.716], [2.347, 1.698, 3.179], [7.653, 0.129, 2.83]], "Hf": [[5.156, 8.474, 6.486], [5.004, 2.119, 2.185], [5.199, 7.551, 3.433], [7.998, 8.246, 4.941], [2.636, 4.782, 3.844], [8.271, 8.091, 8.128], [8.156, 7.623, 1.492], [2.459, 9.578, 9.014]], "N": [[4.366, 5.436, 0.574], [8.901, 9.768, 1.561], [6.91, 4.262, 9.252], [9.304, 7.076, 3.105], [0.042, 8.571, 8.443], [0.638, 1.422, 2.456], [6.19, 7.035, 5.236], [8.113, 9.748, 9.31], [1.405, 3.298, 0.161], [3.621, 0.603, 2.432], [6.275, 0.594, 1.514], [3.765, 8.435, 4.633], [4.732, 2.569, 7.437], [8.957, 6.974, 6.315], [0.762, 5.36, 4.987], [6.48, 3.688, 2.103], [3.257, 4.723, 8.711], [4.17, 10.291, 9.632], [1.761, 5.951, 1.955], [10.179, 2.393, 5.247], [7.19, 1.792, 6.409], [7.088, 9.156, 6.735], [0.171, 5.378, 9.422], [8.914, 10.045, 4.333], [2.493, 7.604, 9.703], [4.021, 8.3, 1.818], [5.015, 6.633, 7.793]], "O": [[2.458, 2.859, 4.637], [3.729, 4.911, 5.759], [4.464, 5.608, 3.337], [6.892, 8.778, 3.165], [9.116, 4.379, 7.208], [3.198, 8.557, 7.337], [0.858, 0.314, 10.068], [3.175, 3.367, 2.335], [4.495, 0.13, 6.084], [9.307, 0.47, 7.039], [1.277, 8.897, 2.773], [6.656, 1.499, 8.992], [10.182, 7.741, 0.583], [1.001, 8.579, 5.76], [7.905, 6.877, 9.644], [8.161, 1.996, 3.465], [1.538, 6.42, 7.462], [8.764, 2.142, 0.433], [6.527, 4.55, 6.494], [1.588, 3.306, 7.156], [2.061, 0.433, 4.589], [4.481, 2.616, 0.194], [5.535, 2.435, 4.271], [8.788, 4.886, 0.856], [10.27, 4.085, 2.7], [6.53, 6.6, 1.983], [1.776, 0.411, 7.091], [8.184, 4.627, 4.455]]}}, "run_times": ["melt and quench on the learned potential PET-MAD-S 1.6 (with VASP's single points, to correct its pressure), 6 runs (98 to 105 atoms): 2,846 to 7,466 s each on 4 vCPUs (AMD EPYC, Intel Xeon).", "r²SCAN+rVV10 relaxation in VASP, 6 runs (98 to 105 atoms): 203 to 911 s each on 16 vCPUs (AMD EPYC, Intel Xeon).", "r²SCAN response to a field in VASP, 4 runs (98 atoms): 597 to 900 s each on 16 vCPUs (AMD EPYC, Intel Xeon).", "r²SCAN+rVV10 force constants in VASP, 4 runs (98 atoms): 490 to 710 s each on 16 vCPUs (AMD EPYC, Intel Xeon).", "r²SCAN+rVV10 elastic constants in VASP, 6 runs (98 to 105 atoms): 619 to 802 s each on 16 vCPUs (AMD EPYC, Intel Xeon).", "HSE06 levels in VASP, 4 runs (98 atoms): 81 to 151 s each on 16 vCPUs (AMD EPYC, Intel Xeon).", "r²SCAN optical spectrum in VASP, 4 runs (98 atoms): 552 to 841 s each on 16 vCPUs (AMD EPYC, Intel Xeon)."]}